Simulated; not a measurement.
{"formula": "GeS2", "space_group": "Fdd2", "property": "relaxed structure and ground state", "method": {"name": "rVV10", "program": "VASP 6.6.1", "in_general": "The crystal is relaxed with density functional theory in VASP, a plane-wave PAW code, using rVV10, a nonlocal van der Waals functional, with spin. DFT starts from a learned potential's guess (PET-MAD or PET-OMat) where that lies near the starting structure, and from the starting structure too where the guess goes far. A few collinear magnetic orders are tried wherever a moment survives, and the relaxation keeps the starting symmetry unless such an order lowers it. All this is at 0 K, for perfectly ordered crystals, without zero-point energy, spin–orbit coupling or a Hubbard U. VASP gives the energies, forces and stresses, and our own optimiser moves the atoms and the cell, with the stress corrected for the finite cutoff."}, "values": {"volume_Å3_per_atom": 25.9, "density_g_per_cm3": 2.92, "formation_energy_eV_per_atom": -0.314, "band_gap_eV": 2.0, "least_direct_gap_eV": 2.1, "magnetic_order": "none"}, "structure": {"cell": {"a": 11.971, "b": 22.841, "c": 6.819}, "sites": [["Ge", "8a", 0, 0, 0], ["Ge", "16b", 0.1267, 0.1115, 0.2739], ["S", "16b", 0.0486, 0.4247, 0.2998], ["S", "16b", 0.056, 0.3709, 0.8323], ["S", "16b", 0.0896, 0.2697, 0.4168]], "relaxed_in": "rVV10", "starting_structure": "a calculated one from the Materials Project", "before_relaxation": {"space_group": "Fdd2", "cell": {"a": 11.668, "b": 22.674, "c": 7.262}, "sites": [["Ge", "8a", 0, 0, 0], ["Ge", "16b", 0.1211, 0.1128, 0.2565], ["S", "16b", 0.0483, 0.4265, 0.3112], ["S", "16b", 0.0655, 0.3714, 0.795], ["S", "16b", 0.0912, 0.2724, 0.4061]]}}, "notes_on_the_results": {"notes": ["Relaxed GeS₂: space group Fdd2, 18 atoms in the primitive cell, 25.90 Å³ per atom, 2.92 g/cm³", "Neighbours: Ge1 has 4 S (2 at 2.27 and 2 at 2.28 Å) [GeS₄ tetrahedron, angles 104 to 120°]. Ge2 has 4 S (3 at 2.26 and 1 at 2.28 Å) [GeS₄ tetrahedron, angles 99 to 115°]. S1 has 2 Ge at 2.27 and 2.28 Å (100° apart). S2 has 2 Ge at 2.26 Å (101° apart). S3 has 2 Ge at 2.26 and 2.28 Å (101° apart). The shortest Ge–Ge distance is 3.49 Å.", "Formation energy: −0.314 eV per atom, from Ge (space group Fd-3m) and orthorhombic S₈ (space group Fddd).", "Magnetism: no moments survive from a start with parallel spins.", "Band gap (rVV10): 2.00 eV, indirect, from a point near k = (1, 1, 0.2) to a point near k = (0, 0.3, 0.15). The least direct gap is 2.10 eV, at a point near k = (0, 0.3, 0.22). Here k is in the reciprocal axes of the conventional cell."]}, "run_times": {"this_calculation": ["The learned potential PET-MAD, first guess at the structure, which DFT may not use (18 atoms): 12 s on 4 vCPUs (AMD EPYC).", "VASP, rVV10 single point, 2 runs (18 atoms): 86 s (48 k-points) and 2.9 min (15 k-points, spin-polarised, light settings) on 32 vCPUs.", "The learned potential PET-OMat, finite-difference Hessian to precondition DFT's relaxation, 2 runs (18 atoms): 9 to 11 s each on 4 vCPUs (AMD EPYC).", "VASP, rVV10 relaxation, 2 runs (18 atoms): 2.0 min (12 k-points, 3 steps) and 7.7 min (15 k-points, 7 steps) on 32 vCPUs.", "VASP, rVV10 single point with band energies (18 atoms, 20 k-points, bands at 70 k-points): 3.2 min on 32 vCPUs (AMD EPYC).", "Together these used 9.2 vCPU-hours."]}}